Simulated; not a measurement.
{"formula": "Bi6O5F8", "space_group": "P1", "property": "relaxed structure and formation energy", "method": {"name": "r²SCAN", "program": "dft", "known_error": "On oxides and halides in our tests, it missed measured formation enthalpies by 0.07 eV per atom and volumes by 1% on average. Its competing phases and elements may have used any of our builds. Put on one zero, their energies agreed within 0.13 meV per atom in nine of ten, but about one magnetic run in fifty ended in another state."}, "notes": ["A learned potential took the relaxation's first steps, and DFT finished it. No distortion of lower symmetry was looked for, except any that an order of spins or orbitals brings, so the crystal may be unstable against one.", "The values with spin–orbit coupling rest on a further run, with no atom moved. All the others leave it out. In our tests on four compounds of Pb, formation energies lay 0.12 eV per atom below measured enthalpies on average without the coupling, and 0.03 below with it.", "The hull is built from a list of measured and predicted phases of these elements, in the same method. Most of those were relaxed by a learned potential and then loosely by DFT, which in a few left the potential's cell as it was.", "Without spin–orbit coupling, which lowers free atoms of Tl, Pb, Bi and Po, the cohesive energy is too high.", "A label such as Bi1 counts that element's sites, in the structure's order.", "The formation energy is relative to rhombohedral Bi, O₂ molecules and F₂ molecules.", "With spin–orbit coupling a gap in r²SCAN is usually too narrow, so it needn't be nearer the real one than the gap without."], "values": {"formation_energy_eV_per_atom": -2.054, "energy_above_hull_meV_per_atom": 44, "cohesive_energy_eV_per_atom": 3.89, "band_gap_eV": 3.43, "gap_is_direct": false, "least_direct_gap_eV": 3.46, "density_g_per_cm3": 8.71, "volume_Å3_per_atom": 14.92, "magnetic_order": "none", "formation_energy_with_spin_orbit_eV_per_atom": -1.888, "band_gap_with_spin_orbit_eV": 2.9, "least_direct_gap_with_spin_orbit_eV": 2.94, "dimensions_of_bonding": 3, "is_polar": true, "nearest_neighbours_Å": {"Bi–F": 2.22, "Bi–O": 2.22}, "neighbours": {"Bi1": "3 O (1 at 2.30, 1 at 2.33 and 1 at 2.36 Å) and 5 F at 2.32 to 2.84 Å [BiO₃F₅ cube]", "Bi2 and Bi5": "4 O at 2.24 to 2.35 Å and 4 F at 2.49 to 2.93 Å [more F from 3.23 Å]", "Bi3": "6 F (4 at 2.22 to 2.56 and 2 at 2.88 to 2.93 Å) and 3 O (1 at 2.26, 1 at 2.33 and 1 at 2.86 Å) [1 more F at 3.34 Å]", "Bi4": "6 F at 2.26 to 2.57 Å and 2 O at 2.32 and 2.60 Å", "Bi6": "4 O at 2.22 to 2.57 Å and 4 F at 2.38 to 2.77 Å [1 more F at 3.11 Å]", "O1": "4 Bi (3 at 2.22 to 2.32 and 1 at 2.86 Å)", "O2": "4 Bi at 2.31 to 2.60 Å", "O3": "4 Bi at 2.25 to 2.57 Å", "O4 and O5": "4 Bi at 2.24 to 2.45 Å", "F1": "4 Bi (1 at 2.32 and 3 at 2.67 to 2.73 Å)", "F2": "4 Bi (1 at 2.22, 1 at 2.77 and 2 at 2.93 Å)", "F3": "3 Bi (1 at 2.29, 1 at 2.35 and 1 at 2.88 Å, the nearest two 134° apart)", "F4": "4 Bi at 2.45 to 2.73 Å", "F5": "4 Bi at 2.49 to 2.74 Å", "F6": "3 Bi (2 at 2.38 and 1 at 2.59 Å)", "F7": "3 Bi (1 at 2.26, 1 at 2.28 and 1 at 2.84 Å, the nearest two 123° apart)", "F8": "4 Bi at 2.45 to 2.57 Å"}, "shortest_distances_of_other_pairs_Å": {"Bi–Bi": 3.55}, "lowest_mixture_of_other_formulas": [{"formula": "Bi7O5F11", "space_group": "C2", "share_of_atoms": 0.605, "formation_energy_eV_per_atom": -2.198, "structure_is_from": "the Materials Project"}, {"formula": "BiOF", "space_group": "P4/nmm", "share_of_atoms": 0.395, "formation_energy_eV_per_atom": -1.944, "structure_is_from": "the Materials Project"}], "energy_above_that_mixture_meV_per_atom": 44}, "structure": {"cell": {"a": 3.994, "b": 5.836, "c": 12.158, "alpha": 90.25, "beta": 89.66, "gamma": 89.68}, "sites": [["Bi", "1a", 0, 0, 0], ["Bi", "1a", 0.005, 0.0156, 0.6787], ["Bi", "1a", 0.0687, 0.0178, 0.369], ["Bi", "1a", 0.4905, 0.4674, 0.1795], ["Bi", "1a", 0.4977, 0.4276, 0.8452], ["Bi", "1a", 0.5098, 0.4491, 0.5134], ["O", "1a", 0.4715, 0.2861, 0.3489], ["O", "1a", 0.4935, 0.2109, 0.0037], ["O", "1a", 0.4982, 0.2113, 0.6911], ["O", "1a", 0.9868, 0.2353, 0.5282], ["O", "1a", 0.9977, 0.2175, 0.8424], ["F", "1a", 0.0022, 0.7349, 0.8573], ["F", "1a", 0.4523, 0.9198, 0.4918], ["F", "1a", 0.4841, 0.8064, 0.2755], ["F", "1a", 0.4941, 0.7233, 0.0201], ["F", "1a", 0.5174, 0.703, 0.6895], ["F", "1a", 0.9758, 0.638, 0.4332], ["F", "1a", 0.9923, 0.6485, 0.1603], ["F", "1a", 0.9999, 0.1963, 0.1788]], "relaxed_in": "r²SCAN", "before_relaxation": {"source": "a calculated one from the Alexandria database", "space_group": "P1", "cell": {"a": 4.025, "b": 5.886, "c": 12.275, "alpha": 89.98, "beta": 89.51, "gamma": 89.56}, "sites": [["Bi", "1a", 0, 0, 0], ["Bi", "1a", 0.0055, 0.0169, 0.6793], ["Bi", "1a", 0.0688, 0.017, 0.3685], ["Bi", "1a", 0.4904, 0.4635, 0.177], ["Bi", "1a", 0.4982, 0.4314, 0.8447], ["Bi", "1a", 0.5063, 0.4494, 0.5118], ["O", "1a", 0.4764, 0.2826, 0.3465], ["O", "1a", 0.4942, 0.2169, 0.0057], ["O", "1a", 0.5, 0.2123, 0.691], ["O", "1a", 0.9895, 0.2338, 0.5273], ["O", "1a", 0.9988, 0.222, 0.8428], ["F", "1a", 0.0048, 0.737, 0.8551], ["F", "1a", 0.4539, 0.9135, 0.4918], ["F", "1a", 0.4813, 0.8058, 0.2724], ["F", "1a", 0.4959, 0.7295, 0.0142], ["F", "1a", 0.5247, 0.6971, 0.6878], ["F", "1a", 0.9782, 0.6366, 0.4332], ["F", "1a", 0.9912, 0.6441, 0.1512], ["F", "1a", 0.9992, 0.1928, 0.1781]]}}, "notes_on_the_results": {"notes": ["Through its 2 to 4 O and 4 to 6 F, each Bi shares faces with 0 to 2 Bi, edges with 7 to 12 Bi, and corners with 0 to 4 Bi.", "Another structure of this formula, one from the Materials Project in space group P2_1/c, lies 10 meV per atom below the crystal. That structure has a formation energy of −2.064 eV per atom and 14.8 Å³ per atom, and is listed with 76 atoms in its primitive cell. On its own mesh of k-points, that structure's gap is 3.6 eV in r²SCAN.", "No moments survive from a start with parallel spins.", "The band gap is indirect, from Γ to the zone-boundary point k = (0, 0.5, 0). The least direct gap lies at the zone-boundary point k = (0, 0.5, 0). Here k is in the reciprocal axes of the conventional cell.", "Without spin–orbit coupling, a wide gap in r²SCAN of an oxide of Bi is typically within about 10% of the measured edge of absorption."]}, "run_times": {"relaxation_and_ground_state": ["The learned potential PET-MAD, first guess at the structure, which DFT may not use (19 atoms): 14 s on 4 vCPUs (AMD EPYC).", "r²SCAN single point (19 atoms, 32 k-points, spin-polarised): 16 s on 16 vCPUs (Intel Xeon).", "r²SCAN single point (19 atoms, 24 k-points): 19 s on 4 vCPUs (Intel Xeon).", "r²SCAN relaxation, 3 runs (19 atoms): from 18 s (32 k-points, 4 steps) to 47 s (32 k-points, 9 steps) on 16 vCPUs (Intel Xeon), summing to 91 s.", "r²SCAN single point with band energies, 2 runs (19 atoms, 32 k-points): 11 s (bands at 24 k-points) and 17 s (bands at 101 k-points) on 16 vCPUs (Intel Xeon).", "r²SCAN+SOC single point with band energies, 2 runs (19 atoms, 24 k-points): 30 s (bands at 11 k-points) and 1.9 min (with a search for the band edges over many further k-points) on 16 vCPUs (Intel Xeon).", "Together these used 76 vCPU-minutes."]}}